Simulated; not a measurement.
{"formula": "Y3Al5O12", "space_group": "Ia-3d", "property": "an insulator's onset of absorption, refractive index and limiting solar efficiency", "method": {"name": "an absorption spectrum, starting from the crystal as relaxed in r²SCAN", "program": "dft", "settings": {"gap": "own", "wavelength": 589, "thickness": 500}, "run_in": "r²SCAN", "by_quantity": ["optical gap: r²SCAN with independent particles and r²SCAN's gap, where absorption reaches 1 per μm", "birefringence: r²SCAN with independent particles and r²SCAN's gap, at 589 nm; in size", "birefringence: r²SCAN with independent particles and r²SCAN's gap, at long wavelengths; in size", "electronic permittivity: r²SCAN with independent particles and r²SCAN's gap", "refractive index: r²SCAN with independent particles and r²SCAN's gap, at 589 nm", "refractive index: r²SCAN with independent particles and r²SCAN's gap, at long wavelengths"], "in_general": "Direct transitions are summed as independent particles, usually on r²SCAN's bands, and all are moved by one shift, to the chosen method's least direct gap. Excitons, local fields, phonons and spin–orbit coupling are left out. Abbe numbers are typically a quarter too high, and absorption near the edge is often only half the measured. The DFT code gives the shifted dielectric function and the gap's transitions, from few k-points, since it interpolates by k·p theory. Our own scripts work out the absorption, indices, Kane energy and a film's limiting efficiency under NREL's ASTM G173 spectrum."}, "structure": {"cell": {"a": 12.01}, "sites": [["Y", "24c", 0.125, 0, 0.25], ["Al", "16a", 0, 0, 0], ["Al", "24d", 0.375, 0, 0.25], ["O", "96h", 0.0307, 0.0504, 0.6489]], "relaxed_in": "r²SCAN", "starting_structure": "a measured one from the Crystallography Open Database"}, "values": {"photon_energy_at_which_absorption_reaches_1_per_μm_in_eV": "5.68 (0.58 eV above the gap)", "height_of_the_onset_of_absorption_above_the_band_gap_in_eV": 0.58, "Kane_energy_of_the_transition_across_the_least_direct_gap_in_eV": 0.0, "spread_of_the_onset_of_absorption_between_polarisations_in_eV": 0, "absorption_coefficient_at_589_nm_in_per_μm": 0, "limiting_solar_efficiency_of_a_film_500_nm_thick_in_%": 0, "refractive_index_at_589_nm": 1.87, "refractive_index_at_589_nm_if_that_lies_below_the_direct_gap": 1.87, "long-wave_refractive_index_by_independent_particles": 1.85, "electronic_permittivity_by_independent_particles": 3.42, "birefringence_at_589_nm": 0, "birefringence_at_589_nm_if_that_lies_below_the_direct_gap": 0, "long-wave_birefringence_by_independent_particles": 0, "Abbe_number": 49.5}, "notes_on_the_results": {"notes": ["Optical spectrum by independent particles, in the DFT code with r²SCAN, without excitons, local fields, phonons or spin–orbit coupling. The least direct gap is the same as in r²SCAN, 5.10 eV. That is also its band gap.", "The transition across r²SCAN's least direct gap, at Γ, is forbidden or nearly so: its Kane energy 2|p|²/m is under 0.01 eV. The first one at that point whose mean Kane energy is 1 eV or more lies 0.59 eV higher.", "Averaged over polarisations, absorption reaches 1 per μm (10⁴ cm⁻¹) at 5.68 eV, which is 0.58 eV above the band gap of 5.10 eV, and 10 per μm at 6.59 eV. At 589 nm (2.10 eV) there is none. Direct absorption that is under 1 per μm, but can still matter in a thick piece, begins at the least direct gap of 5.10 eV.", "Up to 12 eV, the mean ε₂ has a peak of 6.7 at 9.3 eV.", "With the ions held, the mean permittivity is 3.42 in the static limit, for a long-wave index of 1.85. At 589 nm the refractive index is 1.87. The index rises by 0.0176 from 656 to 486 nm, for an Abbe number of 49.5.", "So wide a gap takes little sunlight: a film 500 nm thick would have a limiting efficiency of 0.0%."]}, "run_times": {"this_calculation": ["r²SCAN single point with independent-particle optics, 2 runs (80 atoms, 3×3×3 k-mesh): 37 s (1 k-point for the optics, 194 empty bands) and 14 min (262 empty bands) on 16 vCPUs (Intel Xeon)."]}}